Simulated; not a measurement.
{"formula": "KLiY2Se4", "space_group": "Cmcm", "property": "orbital make-up of the electronic states", "method": {"name": "r²SCAN+rVV10, with Löwdin's projections of the states", "program": "our DFT code", "known_error": "In our tests on 61 crystals, our DFT code and VASP agreed within 0.05 eV on a centre and 1 point on a share nine times in ten, but another choice of orbitals often changes a share by 10 to 60% of itself, and typically moves a centre by 0.1 eV, or by 0.3 for an early metal's d and 0.7 for a metal's p."}, "notes": ["Our DFT code projects the states on free atoms' orbitals, made orthogonal by Löwdin's method, and our own script averages over energy, so counts and shares are approximate.", "A shell's centre is the mean energy of the middle 80% of its filled states, over all its element's atoms, and its marks are the means around their 10% and 90% points. Its count includes its share of the bonds, so a formally empty shell has one too.", "Energies are from the valence-band top, and states are counted down to −17 eV. A shell may have gaps between its marks, so its centre is a mean and needn't be a level. Weight in a distant band can pull a mark far out, and the centre too.", "The shares of the highest filled and the lowest empty state are means over any states that are degenerate with them. Those within 0.3 eV can differ, since a flatter band nearby can outweigh that state.", "The rest of the states lies in shells that aren't named, such as most elements' outer s, or in no orbital, as between the atoms. Most metals' empty p shells aren't projected on, so their neighbours' counts and shares take in part of that weight.", "The d shell of Y is wide enough to take in part of the neighbours' states, so its weight in the filled states can be too high.", "These states are calculated without spin–orbit coupling, which would split Se 4p.", "The remaining notes are on the crystal's structure and ground state.", "The gap in r²SCAN+rVV10 is typically 20 to 30% too narrow, by our tests."], "structure": {"cell": {"a": 4.156, "b": 13.786, "c": 14.434}, "sites": [["K", "4c", 0, 0.11, 0.25], ["Li", "4c", 0, 0.8356, 0.25], ["Y", "8f", 0, 0.3658, 0.0624], ["Se", "4a", 0, 0, 0], ["Se", "4c", 0, 0.4314, 0.25], ["Se", "8f", 0, 0.2662, 0.6099]], "relaxed_in": "r²SCAN+rVV10", "starting_structure": "a calculated one from the Alexandria database"}, "values": {"filled_shells": {"K 3p": {"electrons_per_atom": 6.0, "centre_eV": -12.84, "lower_mark_eV": -13.0, "upper_mark_eV": -12.5}, "Y 4d": {"electrons_per_atom": 1.8, "centre_eV": null, "lower_mark_eV": null, "upper_mark_eV": -0.9}, "Se 4p": {"electrons_per_atom": 4.9, "centre_eV": -1.63, "lower_mark_eV": -2.9, "upper_mark_eV": -0.5}}, "shares_within_0.3_eV_of_the_valence_band_top_percent": {"Se 4p": 95, "Y 4d": 3, "the rest": 2}, "shares_within_0.3_eV_of_the_conduction_band_bottom_percent": {"Y 4d": 81, "Se 4p": 9, "the rest": 9}, "shares_of_the_highest_filled_state_percent": {"Se 4p": 98, "Y 4d": 1, "the rest": 2}, "shares_of_the_lowest_empty_state_percent": {"Y 4d": 83, "Se 4p": 7, "the rest": 10}}, "ground_state": {"method": "r²SCAN+rVV10", "program": "our DFT code", "energy_above_hull_meV_per_atom": 26, "magnetic_order": "none"}, "notes_on_the_results": {"notes": ["Part of Y 4d lies far down, among the s bands, which pull its lower mark down to −10.4 eV, and can pull its centre too, which comes out at −2.70 eV, so neither is given as a value.", "The highest energy at which K 3p holds most of the states is −12.70 eV, and the next band begins 0.30 eV above that."]}, "run_times": {"this_property": ["Our DFT code, r²SCAN+rVV10 single point with density of states (16 atoms, 147 k-points, 784-point k-mesh for the density of states): 92 s on 16 vCPUs (Intel Xeon)."]}}